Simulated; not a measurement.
{"formula": "Tl2VCl5", "space_group": "P4/mmm", "property": "orbital make-up of the electronic states", "method": {"name": "r²SCAN+U+rVV10 (U = 1 eV on V), with Löwdin's projections of the states", "program": "our DFT code", "known_error": "In our tests on eleven compounds of Cr to Ni, VASP's U, which acts on other orbitals than our DFT code's, gave the d states 1 to 9 points more of the valence edge, in one made the lowest empty state another band's, and moved the d states' centre up by up to 0.4 eV and the anion's p down by up to 0.6 in the five where those were compared, while another choice of orbitals often changes a share by 10 to 60% of itself."}, "notes": ["Our DFT code projects the states on free atoms' orbitals, made orthogonal by Löwdin's method, and our own script averages over energy, so counts and shares are approximate.", "A shell's centre is the mean energy of the middle 80% of its filled states, over all its element's atoms, and its marks are the means around their 10% and 90% points. Its count includes its share of the bonds, so a formally empty shell has one too.", "Energies are from the valence-band top, and states are counted down to −17 eV. A shell may have gaps between its marks, so its centre is a mean and needn't be a level. Weight in a distant band can pull a mark far out, and the centre too.", "The U lowers the filled states of the shell that it acts on and raises the empty ones, so these figures depend on its size.", "The shares of the highest filled and the lowest empty state are means over any states that are degenerate with them. Those within 0.3 eV can differ, since a flatter band nearby can outweigh that state.", "The rest of the states lies in shells that aren't named, such as most elements' outer s, or in no orbital, as between the atoms. Most metals' empty p shells aren't projected on, so their neighbours' counts and shares take in part of that weight.", "These states are calculated without spin–orbit coupling, which would split Tl 6p.", "The remaining notes are on the crystal's structure and ground state.", "In our tests on five chlorides and bromides, the gap in r²SCAN with a U was up to 1.5 eV too narrow.", "r²SCAN+U+rVV10 can choose the wrong magnetic order, or give one to a crystal that really has none."], "caution": "The crystal's structure or ground state is in some doubt; see the notes after the results.", "values": {"filled_shells": {"Tl 6s": {"electrons_per_atom": 2.0, "centre_eV": -3.34, "lower_mark_eV": -4.8, "upper_mark_eV": -1.0}, "Tl 6p": {"electrons_per_atom": 0.7, "centre_eV": null, "lower_mark_eV": null, "upper_mark_eV": -1.2}, "V 3d": {"electrons_per_atom": 3.4, "centre_eV": -1.86, "lower_mark_eV": -5.3, "upper_mark_eV": -0.1}, "Cl 3p": {"electrons_per_atom": 5.4, "centre_eV": -2.28, "lower_mark_eV": -4.2, "upper_mark_eV": -0.9}}, "shares_within_0.3_eV_of_the_valence_band_top_percent": {"V 3d": 62, "Cl 3p": 32, "Tl 6s": 3, "Tl 6p": 2, "the rest": 1}, "shares_within_0.3_eV_of_the_conduction_band_bottom_percent": {"V 3d": 84, "Cl 3p": 13, "Tl 6p": 2, "the rest": 1}, "shares_of_the_highest_filled_state_percent": {"V 3d": 59, "Cl 3p": 36, "Tl 6s": 4, "the rest": 1}, "shares_of_the_lowest_empty_state_percent": {"V 3d": 87, "Cl 3p": 9, "Tl 6p": 3, "the rest": 1}}, "structure": {"cell": {"a": 6.849, "c": 4.787}, "sites": [["Tl", "2e", 0, 0.5, 0.5], ["V", "1a", 0, 0, 0], ["Cl", "1b", 0, 0, 0.5], ["Cl", "4j", 0.2437, 0.2437, 0]], "relaxed_in": "r²SCAN+U+rVV10 (U = 1 eV on V)", "starting_structure": "a calculated one, made by putting other elements into a structure from the Materials Project or the Crystallography Open Database and relaxing it with the learned potential PET-OMat"}, "ground_state": {"method": "r²SCAN+U+rVV10", "program": "our DFT code", "energy_above_hull_meV_per_atom": 30, "magnetic_order": "antiferromagnetic"}, "notes_on_the_results": {"notes": ["Part of Tl 6p lies far down, among the s bands, which pull its lower mark down to −14.8 eV, and can pull its centre too, which comes out at −5.11 eV, so neither is given as a value.", "The remaining notes are on the crystal's structure and ground state.", "The electrons with a U may settle in several states, and this is the lowest that a search found in this cell."]}, "run_times": {"this_property": ["Our DFT code, r²SCAN+U+rVV10 single point with density of states (16 atoms, 4×4×4 k-mesh, 8×8×8 k-mesh for the density of states, spin-polarised): 20 s on 16 vCPUs (AMD EPYC)."]}}